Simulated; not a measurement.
{"series": "Core levels after adsorption of HBr on the bare nonpolar faces of hexagonal semiconductors", "what_changes": "the compound", "about": "These values are gathered from the members' own records, and the series may have further members that aren't given here. A pair of members is compared in the methods that have both. The methods disagree on it if two put it in opposite orders, each by more than any stated margin, and it's otherwise too close to tell if one is within that margin. Signs are counted likewise. A percentage is null where the mean size is within the margin. Agreement between methods doesn't show that they're right.", "quantities": [{"quantity": "Br 3d5/2 binding energy from the clean face's vacuum level, in eV", "methods_and_checks": ["Plane-wave PAW DFT in VASP 6.6.1, as the difference of total energies with and without a core hole, corrected on a surface for the hole's periodic images. Each functional takes the same structure, which r²SCAN+rVV10 in our DFT code relaxed, mostly from a learned potential's proposal. Each element's binding energies are tied to one measured line, so the functionals' agreement on their size shows little, and it's their changes between members that test them. The runs have a frozen core, and on our test molecules r²SCAN's 2p shifts of Al, Si, P and S were on average 6 to 7% larger than all-electron PySCF's, by up to 0.6 eV, and some metals' were off by as large a share or more. A small shift whose initial- and final-state parts nearly cancel can be off by a larger one. A member with unlike atoms of an element gives the sort that its note names. Unless the quantity names an element, that atom can be of another element from one member to the next, as the one that binds comes first. Outside metals each face has its own zero, its vacuum level, so a change of binding energy between faces includes that of their potentials, and spectra wouldn't show it as it stands. Members can differ in their site and coverage, and their own records have the known errors."], "members": [{"member": "bare AlN(10-10)", "note": "3d5/2 of Br in HBr, bonded to H, and to Al of the surface; its sort is unchecked against measurements", "r²SCAN": 76.83, "HSE06": 76.87, "PBEsol": 76.69}, {"member": "bare GaN(10-10)", "note": "3d5/2 of Br in HBr, bonded to H, and to Ga of the surface; its sort is unchecked against measurements", "r²SCAN": 76.61, "HSE06": 76.65, "PBEsol": 76.47}], "agreement": {"margin": 0.1, "all methods": {"on_each_member's_sign": {"agree": 2, "disagree": 0}, "on_each_pair's_order": {"agree": 1, "disagree": 0}}, "HSE06 against r²SCAN": {"on_each_member's_sign": {"agree": 2, "disagree": 0}, "on_each_pair's_order": {"agree": 1, "disagree": 0}, "mean_difference": 0.04, "mean_absolute_difference_as_percent_of_the_mean_size": 0.1, "mean_absolute_difference_in_changes_between_members_as_percent_of_their_mean_size": 0.0}, "PBEsol against r²SCAN": {"on_each_member's_sign": {"agree": 2, "disagree": 0}, "on_each_pair's_order": {"agree": 1, "disagree": 0}, "mean_difference": -0.14, "mean_absolute_difference_as_percent_of_the_mean_size": 0.2, "mean_absolute_difference_in_changes_between_members_as_percent_of_their_mean_size": 0.0}}}, {"quantity": "shift from free HBr's Br bonded to H, in eV", "methods_and_checks": ["Plane-wave PAW DFT in VASP 6.6.1, as the difference of total energies with and without a core hole, corrected on a surface for the hole's periodic images. Each functional takes the same structure, which r²SCAN+rVV10 in our DFT code relaxed, mostly from a learned potential's proposal. Each element's binding energies are tied to one measured line, so the functionals' agreement on their size shows little, and it's their changes between members that test them. The runs have a frozen core, and on our test molecules r²SCAN's 2p shifts of Al, Si, P and S were on average 6 to 7% larger than all-electron PySCF's, by up to 0.6 eV, and some metals' were off by as large a share or more. A small shift whose initial- and final-state parts nearly cancel can be off by a larger one. A member with unlike atoms of an element gives the sort that its note names. Unless the quantity names an element, that atom can be of another element from one member to the next, as the one that binds comes first. Outside metals each face has its own zero, its vacuum level, so a change of binding energy between faces includes that of their potentials, and spectra wouldn't show it as it stands. Members can differ in their site and coverage, and their own records have the known errors."], "members": [{"member": "bare AlN(10-10)", "note": "3d5/2 of Br in HBr, bonded to H, and to Al of the surface; counted from free HBr's Br bonded to H; its sort is unchecked against measurements", "r²SCAN": -0.53, "HSE06": -0.49, "PBEsol": -0.67}, {"member": "bare GaN(10-10)", "note": "3d5/2 of Br in HBr, bonded to H, and to Ga of the surface; counted from free HBr's Br bonded to H; its sort is unchecked against measurements", "r²SCAN": -0.75, "HSE06": -0.71, "PBEsol": -0.89}], "agreement": {"margin": 0.1, "all methods": {"on_each_member's_sign": {"agree": 2, "disagree": 0}, "on_each_pair's_order": {"agree": 1, "disagree": 0}}, "HSE06 against r²SCAN": {"on_each_member's_sign": {"agree": 2, "disagree": 0}, "on_each_pair's_order": {"agree": 1, "disagree": 0}, "mean_difference": 0.04, "mean_absolute_difference_as_percent_of_the_mean_size": 6.3, "mean_absolute_difference_in_changes_between_members_as_percent_of_their_mean_size": 0.0}, "PBEsol against r²SCAN": {"on_each_member's_sign": {"agree": 2, "disagree": 0}, "on_each_pair's_order": {"agree": 1, "disagree": 0}, "mean_difference": -0.14, "mean_absolute_difference_as_percent_of_the_mean_size": 21.9, "mean_absolute_difference_in_changes_between_members_as_percent_of_their_mean_size": 0.0}}}, {"quantity": "shift from the substrate's own line, of a surface atom that the species has changed, in eV", "methods_and_checks": ["Plane-wave PAW DFT in VASP 6.6.1, as the difference of total energies with and without a core hole, corrected on a surface for the hole's periodic images. Each functional takes the same structure, which r²SCAN+rVV10 in our DFT code relaxed, mostly from a learned potential's proposal. Each element's binding energies are tied to one measured line, so the functionals' agreement on their size shows little, and it's their changes between members that test them. The runs have a frozen core, and on our test molecules r²SCAN's 2p shifts of Al, Si, P and S were on average 6 to 7% larger than all-electron PySCF's, by up to 0.6 eV, and some metals' were off by as large a share or more. A small shift whose initial- and final-state parts nearly cancel can be off by a larger one. A member with unlike atoms of an element gives the sort that its note names. Unless the quantity names an element, that atom can be of another element from one member to the next, as the one that binds comes first. Outside metals each face has its own zero, its vacuum level, so a change of binding energy between faces includes that of their potentials, and spectra wouldn't show it as it stands. Members can differ in their site and coverage, and their own records have the known errors."], "members": [{"member": "bare AlN(10-10)", "note": "2p3/2 of surface Al bonded to 3 N, and to Br of the species; its sort is unchecked against measurements", "r²SCAN": 0.66, "HSE06": 0.72, "PBEsol": 0.63}, {"member": "bare GaN(10-10)", "note": "2p3/2 of surface Ga bonded to 3 N, and to Br of the species; its sort is unchecked against measurements", "r²SCAN": 0.59, "HSE06": 0.65, "PBEsol": 0.54}], "agreement": {"margin": 0.1, "all methods": {"on_each_member's_sign": {"agree": 2, "disagree": 0}, "on_each_pair's_order": {"agree": 0, "disagree": 0, "too_close_to_tell": 1}}, "HSE06 against r²SCAN": {"on_each_member's_sign": {"agree": 2, "disagree": 0}, "on_each_pair's_order": {"agree": 0, "disagree": 0, "too_close_to_tell": 1}, "mean_difference": 0.06, "mean_absolute_difference_as_percent_of_the_mean_size": 9.6, "mean_absolute_difference_in_changes_between_members_as_percent_of_their_mean_size": null}, "PBEsol against r²SCAN": {"on_each_member's_sign": {"agree": 2, "disagree": 0}, "on_each_pair's_order": {"agree": 0, "disagree": 0, "too_close_to_tell": 1}, "mean_difference": -0.04, "mean_absolute_difference_as_percent_of_the_mean_size": 6.4, "mean_absolute_difference_in_changes_between_members_as_percent_of_their_mean_size": null}}}]}